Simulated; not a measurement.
{"formula": "Mg3Ni", "space_group": "Pnma", "property": "electric field gradients and quadrupole couplings", "method": {"name": "r²SCAN", "program": "our DFT code", "known_error": "In our tests on 74 crystals, 83 quadrupole couplings of various elements lay typically 10% from the measured ones, and within 25% four times in five, though small ones can be far off."}, "notes": ["The gradients are for atoms at rest. Vzz is the tensor's principal value of largest size. A coupling is the size of eQVzz/h, for the isotope's tabulated quadrupole moment Q (Stone, IAEA, INDC(NDS)-0833, 2021). A site's number counts its element's sites in the structure's order.", "The gradient at Ni is less sure than the known error says. In our repeats of gradients over 0.3 × 10²¹ V/m² that passed our other checks, our DFT code's and VASP's sizes differed by over a quarter at 17 of 48 sites of Ni and 12 of 44 of Ir, against 4% of all others."], "caution": "Some of these results are doubtful; see the notes after them.", "structure": {"cell": {"a": 6.991, "b": 7.994, "c": 5.274}, "sites": [["Mg", "4c", 0.0326, 0.25, 0.1127], ["Mg", "8d", 0.1715, 0.0575, 0.6284], ["Ni", "4c", 0.3747, 0.25, 0.9158]], "relaxed_in": "r²SCAN", "starting_structure": "a calculated one from the Alexandria database"}, "values": {"sites": {"Mg1": {"Vzz_1e21_V_per_m2": -1.94, "asymmetry": 0.67, "Vzz_axis": "towards a neighbouring Ni", "isotope": "25Mg", "quadrupole_coupling_size_MHz": 9.32, "highest_NQR_line_MHz": 2.6}, "Mg2": {"Vzz_1e21_V_per_m2": 1.81, "asymmetry": 0.88, "Vzz_axis": "at 90° to its shortest bond (to Ni)", "isotope": "25Mg", "quadrupole_coupling_size_MHz": 8.72, "highest_NQR_line_MHz": 2.35}, "Ni": {"Vzz_1e21_V_per_m2": 1.23, "asymmetry": 0.24, "isotope": "61Ni", "quadrupole_coupling_size_MHz": 4.83, "highest_NQR_line_MHz": 2.44}}}, "ground_state": {"method": "r²SCAN", "program": "our DFT code", "energy_above_hull_meV_per_atom": 38, "magnetic_order": "none"}, "notes_on_the_results": {"notes": ["At Ni, a coarser mesh of k-points may change the gradient by up to a quarter, or by 0.04 × 10²¹ V/m² where it is small.", "Where the asymmetry is near 1, Vzz's sign and axis say little."]}, "run_times": {"this_property": ["Our DFT code, r²SCAN single point with electric field gradients, 2 runs (16 atoms): 13 s (320 k-points) and 35 s (630 k-points) on 16 vCPUs (Intel Xeon)."]}}